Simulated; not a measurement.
{"series": "Films of Li2PtGa (space group F-43m) with diffuse faces", "what_changes": "the face and the current's direction", "about": "These values are gathered from the members' own records, and the series may have further members that aren't given here. A pair of members is compared in the methods that have both. The methods disagree on it if two put it in opposite orders, each by more than any stated margin, and it's otherwise too close to tell if one is within that margin. Signs are counted likewise. A percentage is null where the mean size is within the margin. Agreement between methods doesn't show that they're right.", "quantities": [{"quantity": "the resistivity at 10 nm and 295 K, in µΩ cm", "methods_and_checks": ["Plane-wave PAW DFT, on perfect crystals, each at its functional's own 0 K lattice. Each film or square line is a flawless single crystal at 295 K, with the bulk's bands, and with walls that are assumed to scatter every electron diffusely. Grain boundaries, liners, surface states and confinement are left out, so the narrowest widths only show that model's limit. It's solved in the relaxation-time approximation, in which each state takes the transport time of the nearest patch of the Fermi surface in the bulk's full Boltzmann solution for scattering by phonons. A mean is over 192 evenly spread orientations, as for long grains in series. This model passed its lab check on elemental metals' films. With diffuse faces the main method differed from 16 measured rises in resistivity of thin single-crystal films, of 6 elemental metals and nearly all from one laboratory, by 39% on average (12 too low), where our limit for passing is 50%, and gave about half of the one magnet's. It differed from 12 less certain values by a factor of 1.5 on average. An earlier study of this model missed a stricter limit on more films. Lines are unchecked. No compound has a firm check. The indices count a conventional cell whose a, b and c are 6.01, 6.01 and 6.01 Å."], "members": [{"member": "(001), with the current along [110]", "r²SCAN": 13.7, "PBEsol": 13.3, "RPBE": 15.1, "r²SCAN with spin–orbit coupling": 14.2}, {"member": "(001), with the current at right angles to [110]", "r²SCAN": 13.7, "PBEsol": 13.3, "RPBE": 15.1, "r²SCAN with spin–orbit coupling": 14.2}, {"member": "(110), with the current along [1-10]", "r²SCAN": 11.4, "PBEsol": 11.1, "RPBE": 12.7, "r²SCAN with spin–orbit coupling": 12.1}, {"member": "(110), with the current at right angles to [1-10]", "r²SCAN": 13.2, "PBEsol": 12.9, "RPBE": 14.6, "r²SCAN with spin–orbit coupling": 13.7}, {"member": "(111), with the current along [10-1]", "r²SCAN": 12.3, "PBEsol": 12.0, "RPBE": 13.7, "r²SCAN with spin–orbit coupling": 13.0}, {"member": "(111), with the current at right angles to [10-1]", "r²SCAN": 12.3, "PBEsol": 12.0, "RPBE": 13.7, "r²SCAN with spin–orbit coupling": 13.0}], "agreement": {"margin": 0.1, "all methods": {"on_each_member's_sign": {"agree": 6, "disagree": 0}, "on_each_pair's_order": {"agree": 13, "disagree": 0, "too_close_to_tell": 2}}, "PBEsol against r²SCAN": {"on_each_member's_sign": {"agree": 6, "disagree": 0}, "on_each_pair's_order": {"agree": 13, "disagree": 0, "too_close_to_tell": 2}, "mean_difference": -0.333, "mean_absolute_difference_as_percent_of_the_mean_size": 2.6, "mean_absolute_difference_in_changes_between_members_as_percent_of_their_mean_size": 4.8}, "RPBE against r²SCAN": {"on_each_member's_sign": {"agree": 6, "disagree": 0}, "on_each_pair's_order": {"agree": 13, "disagree": 0, "too_close_to_tell": 2}, "mean_difference": 1.38, "mean_absolute_difference_as_percent_of_the_mean_size": 10.8, "mean_absolute_difference_in_changes_between_members_as_percent_of_their_mean_size": 3.0}, "r²SCAN with spin–orbit coupling against r²SCAN": {"on_each_member's_sign": {"agree": 6, "disagree": 0}, "on_each_pair's_order": {"agree": 13, "disagree": 0, "too_close_to_tell": 2}, "mean_difference": 0.6, "mean_absolute_difference_as_percent_of_the_mean_size": 4.7, "mean_absolute_difference_in_changes_between_members_as_percent_of_their_mean_size": 10.8}}}]}